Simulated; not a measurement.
{"formula": "SrNiIn4", "space_group": "Cmcm", "property": "electron–phonon coupling and superconductivity", "method": {"name": "Harmonic phonons and their coupling to the electrons by linear response in r²SCAN, without spin–orbit coupling, and then the isotropic Eliashberg equations, with an assumed μ* of 0.13, the conventional value (arXiv:cond-mat/9604124), which we take at the phonons' root mean square energy", "program": "dft", "known_error": "In our tests on 39 superconductors it gave 0.3 to 5.5 times the measured transition temperature, and typically 1.3 times, on 20 its λ was typically 1.5 times the value inferred from experiment, and a few metals that hardly superconduct, or don't, got transitions of up to 12 K."}, "notes": ["The mesh of phonons stands for a supercell 13 Å wide. The electrons' smearing of 0.4 eV, with which the phonons were calculated, can hide a weak charge-density wave. For the sums over the Fermi surface, the phonons and their coupling were interpolated onto a much denser mesh.", "A transition temperature of zero means that none was found down to 0.1 K."], "caution": "Some of these results are doubtful; see the notes after them.", "values": {"electron_phonon_coupling_lambda": 0.35, "lambda_by_the_element_that_moves": {"Sr": 0.05, "Ni": 0.03, "In": 0.27}, "three_lowest_branches_share_of_lambda_percent": 16, "most_strongly_coupled_share_of_the_zone_that_gives_half_of_lambda_percent": 44, "superconducting_temperature_K": 0.0, "superconducting_temperature_at_other_mu_star_K": {"0.10": 0.19, "0.16": 0}, "superconducting_temperature_anisotropic_K": 0.0, "sommerfeld_coefficient_with_phonon_enhancement_mJ_per_K2_per_mol_of_formula_units": 7.0, "states_of_both_spins_at_fermi_level_per_eV_per_atom": 0.37, "plasma_energy_eV": 4.9, "root_mean_square_fermi_speed_1e6_m_per_s": 0.77, "coupling_weighted_logarithmic_mean_phonon_energy_meV": 9.9, "coupling_weighted_root_mean_square_phonon_energy_meV": 12, "lambda_times_mean_square_phonon_energy_meV2": 49, "phonon_energy_below_which_half_of_lambda_lies_meV": 10, "highest_phonon_energy_meV": 26}, "structure": {"cell": {"a": 4.488, "b": 17.168, "c": 7.316}, "sites": [["Sr", "4c", 0, 0.3797, 0.25], ["Ni", "4c", 0, 0.7256, 0.25], ["In", "4a", 0, 0, 0], ["In", "4c", 0, 0.5769, 0.25], ["In", "8f", 0, 0.1906, 0.0502]], "relaxed_in": "r²SCAN", "starting_structure": "a calculated one from the Materials Project"}, "ground_state": {"method": "r²SCAN", "program": "dft", "energy_above_hull_meV_per_atom": 16, "magnetic_order": "none"}, "notes_on_the_results": {"notes": ["With an eighth of the points on the mesh for the Fermi surface, λ comes out within 1%. The full mesh's density of states is within 3% of the converged one. The phonons' own mesh wasn't refined. At q = (0, 0, 0.5), q = (0, 1, 0), q = (0.5, 0.5, 0) and q = (0.5, 0.5, 0.5) in the reciprocal axes of the cell that is given, where a distortion would double the primitive cell, the phonons are merely interpolated, so an instability there could be missed."]}, "run_times": {"this_property": ["r²SCAN single point, 2 runs (12 atoms): 36 s (40 k-points) and 69 s (360 k-points) on 4 vCPUs.", "r²SCAN relaxation (12 atoms, 160 k-points, 4 steps): 47 s on 4 vCPUs (Intel Xeon Platinum 8375C).", "r²SCAN DFPT electron–phonon coupling with its ground state, Boltzmann resistivity and Eliashberg equations (12 atoms, 162 k-points, 6-point q-mesh, 3,072-point fine k- and q-mesh): 1.8 h on 60 vCPUs (Intel Xeon).", "Together these used 108 vCPU-hours."]}}